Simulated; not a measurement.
{"formula": "La2VPt3Ge4", "space_group": "P-4m2", "property": "magnetic moments under pressure", "method": {"name": "r²SCAN, from cells of slightly less and more volume with the shape and atoms relaxed, at 0 K", "program": "dft", "known_error": "In our tests of r²SCAN on three strongly magnetic metals, the net moment's fall with pressure was within 12% of the measured one in two of them, but three times too small in YFe₂, and in 29 crystals whose d ln m/d ln V was 1 or more, another meta-GGA found no magnetic order in half, and typically differed by a factor of two in the rest."}, "notes": ["The values leave out spin–orbit coupling.", "The remaining notes are on the crystal's structure and ground state.", "r²SCAN can give a metal moments that are too large, or that the real one lacks, and can choose the wrong order."], "values": {"log_moment_slope_with_log_volume": 0.93, "hydrostatic_bulk_modulus_GPa": 127}, "structure": {"cell": {"a": 4.332, "c": 10.418}, "sites": [["La", "2g", 0, 0.5, 0.256], ["V", "1a", 0, 0, 0], ["Pt", "1b", 0.5, 0.5, 0], ["Pt", "2g", 0, 0.5, 0.622], ["Ge", "1c", 0.5, 0.5, 0.5], ["Ge", "1d", 0, 0, 0.5], ["Ge", "2g", 0, 0.5, 0.8658]], "relaxed_in": "r²SCAN", "starting_structure": "a calculated one from the Alexandria database"}, "ground_state": {"method": "r²SCAN", "program": "dft", "energy_above_hull_meV_per_atom": 12, "magnetic_order": "antiferromagnetic"}, "notes_on_the_results": {"notes": ["With 2% less and more volume (steps of 0.02 in ln V), and the shape and atoms relaxed, in the same magnetic order, the pressure changes by +2.66 and −2.42 GPa, which is a bulk modulus of 127 GPa. Each 1% of volume changes a by 0.34% and c by 0.32%.", "The integral of the spin density's size, which is 0.32 μB per atom, changes by −1.91% when squeezed and by +1.83% when stretched, so d ln m/d ln V is 0.93."]}, "run_times": {"this_property": ["r²SCAN relaxation in a fixed cell, 5 runs (20 atoms, 243 k-points, spin-polarised): from 84 s (2 steps) to 2.9 min (3 steps) on 16 vCPUs (Intel Xeon), summing to 10 min."]}}